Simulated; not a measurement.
{"formula": "CsInTe2", "space_group": "C2/c", "property": "band gap", "method": {"name": "HSE06, without phonons or spin–orbit coupling, but for the values that name the coupling", "program": "dft", "known_error": "In our tests on 150 semiconductors to which it gave 1 to 4 eV, HSE06 missed the measured gap by 0.3 eV on average, and was up to about 1 eV too narrow in ionic ones."}, "notes": ["The change that spin–orbit coupling makes to the gap is from HSE06 made self-consistent with it.", "HSE06's band edges weren't searched for again with the coupling, so its gap with that may really be narrower.", "In our tests on 16 gaps under 4 eV, HSE06 with the coupling was 0.2 eV narrower than measured on average, and it can be 1 eV narrower in an ionic crystal.", "Coordinates of k are in the reciprocal axes of the conventional cell."], "caution": "The crystal's structure or ground state is in some doubt; see the notes after the results.", "structure": {"cell": {"a": 12.387, "b": 12.387, "c": 18.161, "beta": 99.83}, "sites": [["Cs", "8f", 0.0354, 0.1874, 0.3966], ["Cs", "8f", 0.2158, 0.4368, 0.1125], ["In", "8f", 0.1028, 0.1871, 0.6647], ["In", "8f", 0.1463, 0.4368, 0.8334], ["Te", "4e", 0, 0.4209, 0.25], ["Te", "4e", 0, 0.9542, 0.25], ["Te", "8f", 0.0471, 0.3127, 0.9314], ["Te", "8f", 0.2042, 0.0606, 0.5679], ["Te", "8f", 0.2337, 0.188, 0.2513]], "relaxed_in": "r²SCAN+rVV10", "starting_structure": "a measured one from the Crystallography Open Database"}, "values": {"band_gap_eV": 2.31, "gap_type": "direct", "valence_top_at": "Γ", "conduction_bottom_at": "Γ", "least_direct_gap_eV": 2.31, "band_gap_with_spin_orbit_eV": 2.03, "least_direct_gap_with_spin_orbit_eV": 2.03}, "measured": ["Measured on CsInTe2 (I4/mcm): band gap 2.16 eV."], "ground_state": {"method": "r²SCAN+rVV10", "program": "dft", "energy_above_hull_meV_per_atom": 0, "band_gap_eV": 1.91, "band_gap_with_spin_orbit_eV": 1.7, "magnetic_order": "none"}, "notes_on_the_results": {"notes": ["The valence bands are as high at the zone-boundary point k = (0.5, 0.5, 0), to within 0.01 eV.", "The remaining notes are on the crystal's structure and ground state.", "The ground state's band edges weren't searched for again with spin–orbit coupling, so its gap with that may be too wide."]}, "run_times": {"this_property": ["HSE06 single point with band energies (32 atoms, 4 k-points, bands at 3 k-points): 36 s on 32 vCPUs (AMD EPYC).", "HSE06 single point (32 atoms, 4 k-points): 20 s on 32 vCPUs (AMD EPYC).", "HSE06+SOC single point (32 atoms, 4 k-points): 1.7 min on 32 vCPUs (AMD EPYC).", "Together these used 85 vCPU-minutes."]}}